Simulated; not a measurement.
{"formula": "Ho2SiO4S", "space_group": "Pbcm", "property": "shifts of the vibrations at Γ with pressure", "method": {"name": "harmonic modes at Γ, from force constants by perturbation theory in r²SCAN, in cells with 2% less and more volume, with the shape and atoms relaxed", "program": "Our DFT code, with our own scripts for the modes and their slopes", "known_error": "In our tests on 14 insulators without moments, half of 62 measured slopes, all under 10 cm⁻¹ per GPa, were met within 0.4, and nine in ten within 1.1."}, "notes": ["A Grüneisen parameter is −d ln ν/d ln V, and a slope is that times the frequency over the bulk modulus, both at zero pressure and 0 K.", "In our tests, two codes' Grüneisen parameters differed by up to 0.15 for lines above 170 cm⁻¹, and mostly by up to 0.4 for those from 90 to 150, and none under 90 was compared. For a line near 90 cm⁻¹ that pressure softens fast, they were −5.9 and −4.4.", "Polar modes are taken at their transverse frequencies.", "Our tests of these vibrations against measurement had no crystal with a partly filled 4f shell in the core.", "The remaining notes are on the crystal's structure and ground state.", "Ho is calculated as trivalent, with its 4f electrons held in the core, so their moment and levels are left out. Its PAW file is pslibrary's, regenerated with an added f projector that was set by agreement with VASP.", "The gap in r²SCAN is usually too narrow, but the 4f levels that are left out, above all Pr's and Tb's, can really lie inside a wide gap, and make the real one narrower still."], "structure": {"cell": {"a": 6.016, "b": 6.866, "c": 10.594}, "sites": [["Ho", "4c", 0.1129, 0.25, 0], ["Ho", "4d", 0.3482, 0.528, 0.25], ["Si", "4c", 0.6182, 0.25, 0], ["O", "8e", 0.2182, 0.5669, 0.0294], ["O", "8e", 0.455, 0.2395, 0.6224], ["S", "4d", 0.0384, 0.8295, 0.25]], "relaxed_in": "r²SCAN", "starting_structure": "a measured one from the Crystallography Open Database"}, "values": {"highest_mode_slope_cm-1_per_GPa": 4.5, "highest_mode_gruneisen_parameter": 0.46, "least_gruneisen_parameter_of_modes_from_50_cm-1": -1.0, "modes": [{"frequency_cm-1": 64, "symmetry": "B1u", "allowed_in": "infrared", "gruneisen_parameter": -0.3, "slope_cm-1_per_GPa": -0.2, "kinetic_energy_and_motion": "Ho 84%"}, {"frequency_cm-1": 74, "symmetry": "B2g", "allowed_in": "Raman", "gruneisen_parameter": -0.8, "slope_cm-1_per_GPa": -0.6, "kinetic_energy_and_motion": "Ho 94%"}, {"frequency_cm-1": 75, "symmetry": "B1g", "allowed_in": "Raman", "gruneisen_parameter": 0.2, "slope_cm-1_per_GPa": 0.2, "kinetic_energy_and_motion": "Ho 96%"}, {"frequency_cm-1": 77, "symmetry": "B2u", "allowed_in": "infrared", "gruneisen_parameter": 2.7, "slope_cm-1_per_GPa": 2.0, "kinetic_energy_and_motion": "Ho 53%, S 46%"}, {"frequency_cm-1": 81, "symmetry": "B1g", "allowed_in": "Raman", "gruneisen_parameter": -1.0, "slope_cm-1_per_GPa": -0.8, "kinetic_energy_and_motion": "Ho 98%"}, {"frequency_cm-1": 82, "symmetry": "Ag", "allowed_in": "Raman", "gruneisen_parameter": 4.2, "slope_cm-1_per_GPa": 3.4, "kinetic_energy_and_motion": "S 74%, Ho 22%"}, {"frequency_cm-1": 88, "symmetry": "Au", "allowed_in": "neither Raman nor infrared", "gruneisen_parameter": 1.4, "slope_cm-1_per_GPa": 1.2, "kinetic_energy_and_motion": "Ho 76%"}, {"frequency_cm-1": 92, "symmetry": "Ag", "allowed_in": "Raman", "gruneisen_parameter": 2.9, "slope_cm-1_per_GPa": 2.6, "kinetic_energy_and_motion": "Ho 88%"}, {"frequency_cm-1": 103, "symmetry": "B2u", "allowed_in": "infrared", "gruneisen_parameter": 3.4, "slope_cm-1_per_GPa": 3.5, "kinetic_energy_and_motion": "Ho 56%, S 43%"}, {"frequency_cm-1": 104, "symmetry": "B3u", "allowed_in": "infrared", "gruneisen_parameter": 1.8, "slope_cm-1_per_GPa": 1.8, "kinetic_energy_and_motion": "Ho 90%"}, {"frequency_cm-1": 112, "symmetry": "B2u", "allowed_in": "infrared", "gruneisen_parameter": 1.4, "slope_cm-1_per_GPa": 1.5, "kinetic_energy_and_motion": "Ho 98%"}, {"frequency_cm-1": 113, "symmetry": "B2g", "allowed_in": "Raman", "gruneisen_parameter": 1.9, "slope_cm-1_per_GPa": 2.1, "kinetic_energy_and_motion": "Ho 93%"}, {"frequency_cm-1": 118, "symmetry": "Ag", "allowed_in": "Raman", "gruneisen_parameter": 0.6, "slope_cm-1_per_GPa": 0.7, "kinetic_energy_and_motion": "Ho 94%"}, {"frequency_cm-1": 120, "symmetry": "B1u", "allowed_in": "infrared", "gruneisen_parameter": 1.3, "slope_cm-1_per_GPa": 1.5, "kinetic_energy_and_motion": "Ho 88%"}, {"frequency_cm-1": 123, "symmetry": "B3g", "allowed_in": "Raman", "gruneisen_parameter": 1.1, "slope_cm-1_per_GPa": 1.3, "kinetic_energy_and_motion": "Ho 89%"}, {"frequency_cm-1": 134, "symmetry": "Au", "allowed_in": "neither Raman nor infrared", "gruneisen_parameter": 2.3, "slope_cm-1_per_GPa": 3.0, "kinetic_energy_and_motion": "Ho 98%"}, {"frequency_cm-1": 137, "symmetry": "B1g", "allowed_in": "Raman", "gruneisen_parameter": 1.2, "slope_cm-1_per_GPa": 1.7, "kinetic_energy_and_motion": "Ho 95%"}, {"frequency_cm-1": 139, "symmetry": "B2u", "allowed_in": "infrared", "gruneisen_parameter": 0.6, "slope_cm-1_per_GPa": 0.8, "kinetic_energy_and_motion": "Ho 88%"}, {"frequency_cm-1": 140, "symmetry": "Ag", "allowed_in": "Raman", "gruneisen_parameter": 1.5, "slope_cm-1_per_GPa": 2.1, "kinetic_energy_and_motion": "Ho 80%"}, {"frequency_cm-1": 155, "symmetry": "B2g", "allowed_in": "Raman", "gruneisen_parameter": 0.8, "slope_cm-1_per_GPa": 1.2, "kinetic_energy_and_motion": "Ho 84%"}, {"frequency_cm-1": 155, "symmetry": "B3g", "allowed_in": "Raman", "gruneisen_parameter": 1.7, "slope_cm-1_per_GPa": 2.6, "kinetic_energy_and_motion": "Ho 91%"}, {"frequency_cm-1": 166, "symmetry": "B1g", "allowed_in": "Raman", "gruneisen_parameter": 0.8, "slope_cm-1_per_GPa": 1.3, "kinetic_energy_and_motion": "Ho 87%"}, {"frequency_cm-1": 167, "symmetry": "B3u", "allowed_in": "infrared", "gruneisen_parameter": 1.3, "slope_cm-1_per_GPa": 2.1, "kinetic_energy_and_motion": "Ho 98%"}, {"frequency_cm-1": 180, "symmetry": "B1u", "allowed_in": "infrared", "gruneisen_parameter": 0.98, "slope_cm-1_per_GPa": 1.7, "kinetic_energy_and_motion": "S 47%, O 26%, Ho 25%"}, {"frequency_cm-1": 186, "symmetry": "B1g", "allowed_in": "Raman", "gruneisen_parameter": 0.72, "slope_cm-1_per_GPa": 1.3, "kinetic_energy_and_motion": "S 80%"}, {"frequency_cm-1": 186, "symmetry": "B2g", "allowed_in": "Raman", "gruneisen_parameter": 1.53, "slope_cm-1_per_GPa": 2.8, "kinetic_energy_and_motion": "S 48%, O 29%"}, {"frequency_cm-1": 195, "symmetry": "B3u", "allowed_in": "infrared", "gruneisen_parameter": 1.27, "slope_cm-1_per_GPa": 2.4, "kinetic_energy_and_motion": "S 79%"}, {"frequency_cm-1": 221, "symmetry": "B1u", "allowed_in": "infrared", "gruneisen_parameter": 2.64, "slope_cm-1_per_GPa": 5.7, "kinetic_energy_and_motion": "O 60%, Si 24%; shifts SiO₄ groups"}, {"frequency_cm-1": 221, "symmetry": "B2g", "allowed_in": "Raman", "gruneisen_parameter": 2.72, "slope_cm-1_per_GPa": 5.9, "kinetic_energy_and_motion": "O 82%; turns SiO₄ groups"}, {"frequency_cm-1": 226, "symmetry": "Au", "allowed_in": "neither Raman nor infrared", "gruneisen_parameter": 0.59, "slope_cm-1_per_GPa": 1.3, "kinetic_energy_and_motion": "S 65%, O 34%"}, {"frequency_cm-1": 229, "symmetry": "B2u", "allowed_in": "infrared", "gruneisen_parameter": 1.92, "slope_cm-1_per_GPa": 4.3, "kinetic_energy_and_motion": "O 43%, S 21%, Ho 21%; stretches Ho–O"}, {"frequency_cm-1": 231, "symmetry": "B1g", "allowed_in": "Raman", "gruneisen_parameter": 1.31, "slope_cm-1_per_GPa": 3.0, "kinetic_energy_and_motion": "O 71%, S 20%"}, {"frequency_cm-1": 242, "symmetry": "Ag", "allowed_in": "Raman", "gruneisen_parameter": 2.04, "slope_cm-1_per_GPa": 4.8, "kinetic_energy_and_motion": "O 42%, S 40%"}, {"frequency_cm-1": 243, "symmetry": "B3u", "allowed_in": "infrared", "gruneisen_parameter": 1.42, "slope_cm-1_per_GPa": 3.4, "kinetic_energy_and_motion": "O 88%; turns SiO₄ groups"}, {"frequency_cm-1": 248, "symmetry": "B1g", "allowed_in": "Raman", "gruneisen_parameter": 2.49, "slope_cm-1_per_GPa": 6.0, "kinetic_energy_and_motion": "O 69%, Si 27%; shifts SiO₄ groups"}, {"frequency_cm-1": 250, "symmetry": "B2g", "allowed_in": "Raman", "gruneisen_parameter": 1.89, "slope_cm-1_per_GPa": 4.6, "kinetic_energy_and_motion": "O 63%, Si 19%, S 15%; stretches Ho–O"}, {"frequency_cm-1": 252, "symmetry": "B3g", "allowed_in": "Raman", "gruneisen_parameter": 1.92, "slope_cm-1_per_GPa": 4.7, "kinetic_energy_and_motion": "O 68%"}, {"frequency_cm-1": 258, "symmetry": "B1u", "allowed_in": "infrared", "gruneisen_parameter": 2.75, "slope_cm-1_per_GPa": 6.9, "kinetic_energy_and_motion": "O 63%; stretches Ho–O"}, {"frequency_cm-1": 260, "symmetry": "Au", "allowed_in": "neither Raman nor infrared", "gruneisen_parameter": 2.01, "slope_cm-1_per_GPa": 5.1, "kinetic_energy_and_motion": "O 66%, S 32%; turns SiO₄ groups"}, {"frequency_cm-1": 265, "symmetry": "Au", "allowed_in": "neither Raman nor infrared", "gruneisen_parameter": 2.61, "slope_cm-1_per_GPa": 6.7, "kinetic_energy_and_motion": "O 64%, Ho 20%; shifts SiO₄ groups"}, {"frequency_cm-1": 266, "symmetry": "B2u", "allowed_in": "infrared", "gruneisen_parameter": 0.57, "slope_cm-1_per_GPa": 1.5, "kinetic_energy_and_motion": "S 45%, O 29%, Si 22%"}, {"frequency_cm-1": 267, "symmetry": "B3u", "allowed_in": "infrared", "gruneisen_parameter": 2.77, "slope_cm-1_per_GPa": 7.2, "kinetic_energy_and_motion": "O 51%, S 20%, Ho 19%; stretches Ho–O"}, {"frequency_cm-1": 274, "symmetry": "B2g", "allowed_in": "Raman", "gruneisen_parameter": 2.52, "slope_cm-1_per_GPa": 6.7, "kinetic_energy_and_motion": "O 70%, S 24%; turns SiO₄ groups"}, {"frequency_cm-1": 275, "symmetry": "B3g", "allowed_in": "Raman", "gruneisen_parameter": 0.18, "slope_cm-1_per_GPa": 0.5, "kinetic_energy_and_motion": "S 75%, O 19%"}, {"frequency_cm-1": 288, "symmetry": "B2u", "allowed_in": "infrared", "gruneisen_parameter": 0.87, "slope_cm-1_per_GPa": 2.5, "kinetic_energy_and_motion": "O 49%, S 28%, Si 19%"}, {"frequency_cm-1": 290, "symmetry": "Ag", "allowed_in": "Raman", "gruneisen_parameter": 0.48, "slope_cm-1_per_GPa": 1.4, "kinetic_energy_and_motion": "S 56%, O 35%"}, {"frequency_cm-1": 296, "symmetry": "B1g", "allowed_in": "Raman", "gruneisen_parameter": 2.44, "slope_cm-1_per_GPa": 7.0, "kinetic_energy_and_motion": "O 76%; turns SiO₄ groups"}, {"frequency_cm-1": 302, "symmetry": "B1u", "allowed_in": "infrared", "gruneisen_parameter": 1.3, "slope_cm-1_per_GPa": 3.8, "kinetic_energy_and_motion": "O 63%, S 26%"}, {"frequency_cm-1": 317, "symmetry": "B2u", "allowed_in": "infrared", "gruneisen_parameter": 2.59, "slope_cm-1_per_GPa": 8.0, "kinetic_energy_and_motion": "O 87%; turns SiO₄ groups"}, {"frequency_cm-1": 322, "symmetry": "B3g", "allowed_in": "Raman", "gruneisen_parameter": 2.11, "slope_cm-1_per_GPa": 6.6, "kinetic_energy_and_motion": "O 89%; stretches Ho–O"}, {"frequency_cm-1": 323, "symmetry": "B3u", "allowed_in": "infrared", "gruneisen_parameter": 0.39, "slope_cm-1_per_GPa": 1.2, "kinetic_energy_and_motion": "S 69%, O 24%"}, {"frequency_cm-1": 324, "symmetry": "B1g", "allowed_in": "Raman", "gruneisen_parameter": 0.26, "slope_cm-1_per_GPa": 0.8, "kinetic_energy_and_motion": "S 63%, O 28%"}, {"frequency_cm-1": 328, "symmetry": "Ag", "allowed_in": "Raman", "gruneisen_parameter": 2.02, "slope_cm-1_per_GPa": 6.5, "kinetic_energy_and_motion": "O 86%; turns SiO₄ groups"}, {"frequency_cm-1": 337, "symmetry": "B2g", "allowed_in": "Raman", "gruneisen_parameter": 1.76, "slope_cm-1_per_GPa": 5.8, "kinetic_energy_and_motion": "O 69%, Si 26%; shifts SiO₄ groups"}, {"frequency_cm-1": 355, "symmetry": "B3g", "allowed_in": "Raman", "gruneisen_parameter": 0.93, "slope_cm-1_per_GPa": 3.2, "kinetic_energy_and_motion": "O 89%; bends SiO₄ groups"}, {"frequency_cm-1": 356, "symmetry": "Ag", "allowed_in": "Raman", "gruneisen_parameter": 1.01, "slope_cm-1_per_GPa": 3.5, "kinetic_energy_and_motion": "O 93%; bends SiO₄ groups"}, {"frequency_cm-1": 357, "symmetry": "B1g", "allowed_in": "Raman", "gruneisen_parameter": 1.77, "slope_cm-1_per_GPa": 6.2, "kinetic_energy_and_motion": "O 64%, Si 28%; shifts SiO₄ groups"}, {"frequency_cm-1": 361, "symmetry": "B1u", "allowed_in": "infrared", "gruneisen_parameter": 2.27, "slope_cm-1_per_GPa": 8.0, "kinetic_energy_and_motion": "O 98%; turns SiO₄ groups"}, {"frequency_cm-1": 374, "symmetry": "B2u", "allowed_in": "infrared", "gruneisen_parameter": 2.27, "slope_cm-1_per_GPa": 8.3, "kinetic_energy_and_motion": "O 95%; turns SiO₄ groups"}, {"frequency_cm-1": 389, "symmetry": "Au", "allowed_in": "neither Raman nor infrared", "gruneisen_parameter": 0.66, "slope_cm-1_per_GPa": 2.5, "kinetic_energy_and_motion": "O 100%; bends SiO₄ groups"}, {"frequency_cm-1": 414, "symmetry": "B3u", "allowed_in": "infrared", "gruneisen_parameter": 0.58, "slope_cm-1_per_GPa": 2.3, "kinetic_energy_and_motion": "O 90%; bends SiO₄ groups"}, {"frequency_cm-1": 430, "symmetry": "B1u", "allowed_in": "infrared", "gruneisen_parameter": -0.15, "slope_cm-1_per_GPa": -0.6, "kinetic_energy_and_motion": "O 73%, Si 23%; bends SiO₄ groups"}, {"frequency_cm-1": 446, "symmetry": "B2u", "allowed_in": "infrared", "gruneisen_parameter": 0.11, "slope_cm-1_per_GPa": 0.5, "kinetic_energy_and_motion": "O 75%, Si 23%; bends SiO₄ groups"}, {"frequency_cm-1": 447, "symmetry": "B3g", "allowed_in": "Raman", "gruneisen_parameter": 1.58, "slope_cm-1_per_GPa": 6.9, "kinetic_energy_and_motion": "O 95%; bends SiO₄ groups"}, {"frequency_cm-1": 461, "symmetry": "Ag", "allowed_in": "Raman", "gruneisen_parameter": 1.65, "slope_cm-1_per_GPa": 7.4, "kinetic_energy_and_motion": "O 100%; bends SiO₄ groups"}, {"frequency_cm-1": 465, "symmetry": "B2g", "allowed_in": "Raman", "gruneisen_parameter": 0.07, "slope_cm-1_per_GPa": 0.3, "kinetic_energy_and_motion": "O 79%, Si 19%; bends SiO₄ groups"}, {"frequency_cm-1": 478, "symmetry": "B1g", "allowed_in": "Raman", "gruneisen_parameter": 0.13, "slope_cm-1_per_GPa": 0.6, "kinetic_energy_and_motion": "O 76%, Si 18%; bends SiO₄ groups"}, {"frequency_cm-1": 501, "symmetry": "Au", "allowed_in": "neither Raman nor infrared", "gruneisen_parameter": 1.45, "slope_cm-1_per_GPa": 7.1, "kinetic_energy_and_motion": "O 98%; bends SiO₄ groups"}, {"frequency_cm-1": 528, "symmetry": "Au", "allowed_in": "neither Raman nor infrared", "gruneisen_parameter": 0.48, "slope_cm-1_per_GPa": 2.5, "kinetic_energy_and_motion": "O 68%, Si 29%; bends SiO₄ groups"}, {"frequency_cm-1": 530, "symmetry": "B1u", "allowed_in": "infrared", "gruneisen_parameter": 0.54, "slope_cm-1_per_GPa": 2.8, "kinetic_energy_and_motion": "O 69%, Si 29%; bends SiO₄ groups"}, {"frequency_cm-1": 530, "symmetry": "B3u", "allowed_in": "infrared", "gruneisen_parameter": 1.44, "slope_cm-1_per_GPa": 7.5, "kinetic_energy_and_motion": "O 98%; bends SiO₄ groups"}, {"frequency_cm-1": 541, "symmetry": "B3u", "allowed_in": "infrared", "gruneisen_parameter": 0.54, "slope_cm-1_per_GPa": 2.9, "kinetic_energy_and_motion": "O 67%, Si 32%; bends SiO₄ groups"}, {"frequency_cm-1": 554, "symmetry": "B2u", "allowed_in": "infrared", "gruneisen_parameter": 0.68, "slope_cm-1_per_GPa": 3.7, "kinetic_energy_and_motion": "O 81%, Si 17%; bends SiO₄ groups"}, {"frequency_cm-1": 564, "symmetry": "B3g", "allowed_in": "Raman", "gruneisen_parameter": 0.63, "slope_cm-1_per_GPa": 3.5, "kinetic_energy_and_motion": "O 76%, Si 23%; bends SiO₄ groups"}, {"frequency_cm-1": 570, "symmetry": "Ag", "allowed_in": "Raman", "gruneisen_parameter": 0.69, "slope_cm-1_per_GPa": 3.8, "kinetic_energy_and_motion": "O 75%, Si 24%; bends SiO₄ groups"}, {"frequency_cm-1": 572, "symmetry": "B2g", "allowed_in": "Raman", "gruneisen_parameter": 0.64, "slope_cm-1_per_GPa": 3.6, "kinetic_energy_and_motion": "O 80%, Si 19%; bends SiO₄ groups"}, {"frequency_cm-1": 595, "symmetry": "B1g", "allowed_in": "Raman", "gruneisen_parameter": 0.73, "slope_cm-1_per_GPa": 4.2, "kinetic_energy_and_motion": "O 82%, Si 16%; bends SiO₄ groups"}, {"frequency_cm-1": 859, "symmetry": "Au", "allowed_in": "neither Raman nor infrared", "gruneisen_parameter": 0.35, "slope_cm-1_per_GPa": 3.0, "kinetic_energy_and_motion": "O 98%; stretches Si–O symmetrically"}, {"frequency_cm-1": 861, "symmetry": "B1u", "allowed_in": "infrared", "gruneisen_parameter": 0.32, "slope_cm-1_per_GPa": 2.7, "kinetic_energy_and_motion": "O 62%, Si 38%; stretches Si–O antisymmetrically"}, {"frequency_cm-1": 867, "symmetry": "B3g", "allowed_in": "Raman", "gruneisen_parameter": 0.37, "slope_cm-1_per_GPa": 3.1, "kinetic_energy_and_motion": "O 97%; stretches Si–O symmetrically"}, {"frequency_cm-1": 873, "symmetry": "B3u", "allowed_in": "infrared", "gruneisen_parameter": 0.41, "slope_cm-1_per_GPa": 3.5, "kinetic_energy_and_motion": "O 99%; stretches Si–O symmetrically"}, {"frequency_cm-1": 875, "symmetry": "Ag", "allowed_in": "Raman", "gruneisen_parameter": 0.4, "slope_cm-1_per_GPa": 3.4, "kinetic_energy_and_motion": "O 99%; stretches Si–O symmetrically"}, {"frequency_cm-1": 880, "symmetry": "B2g", "allowed_in": "Raman", "gruneisen_parameter": 0.29, "slope_cm-1_per_GPa": 2.5, "kinetic_energy_and_motion": "O 61%, Si 39%; stretches Si–O antisymmetrically"}, {"frequency_cm-1": 881, "symmetry": "B2u", "allowed_in": "infrared", "gruneisen_parameter": 0.41, "slope_cm-1_per_GPa": 3.5, "kinetic_energy_and_motion": "O 64%, Si 36%; stretches Si–O antisymmetrically"}, {"frequency_cm-1": 906, "symmetry": "B1g", "allowed_in": "Raman", "gruneisen_parameter": 0.34, "slope_cm-1_per_GPa": 3.0, "kinetic_energy_and_motion": "O 63%, Si 37%; stretches Si–O antisymmetrically"}, {"frequency_cm-1": 939, "symmetry": "B1u", "allowed_in": "infrared", "gruneisen_parameter": 0.54, "slope_cm-1_per_GPa": 5.0, "kinetic_energy_and_motion": "O 56%, Si 44%; stretches Si–O antisymmetrically"}, {"frequency_cm-1": 947, "symmetry": "B2g", "allowed_in": "Raman", "gruneisen_parameter": 0.54, "slope_cm-1_per_GPa": 5.0, "kinetic_energy_and_motion": "O 55%, Si 45%; stretches Si–O antisymmetrically"}, {"frequency_cm-1": 948, "symmetry": "B3g", "allowed_in": "Raman", "gruneisen_parameter": 0.47, "slope_cm-1_per_GPa": 4.3, "kinetic_energy_and_motion": "O 60%, Si 39%; stretches Si–O antisymmetrically"}, {"frequency_cm-1": 948, "symmetry": "Au", "allowed_in": "neither Raman nor infrared", "gruneisen_parameter": 0.52, "slope_cm-1_per_GPa": 4.8, "kinetic_energy_and_motion": "O 57%, Si 43%; stretches Si–O antisymmetrically"}, {"frequency_cm-1": 955, "symmetry": "B1g", "allowed_in": "Raman", "gruneisen_parameter": 0.52, "slope_cm-1_per_GPa": 4.9, "kinetic_energy_and_motion": "O 56%, Si 44%; stretches Si–O antisymmetrically"}, {"frequency_cm-1": 962, "symmetry": "B3u", "allowed_in": "infrared", "gruneisen_parameter": 0.51, "slope_cm-1_per_GPa": 4.8, "kinetic_energy_and_motion": "O 57%, Si 43%; stretches Si–O antisymmetrically"}, {"frequency_cm-1": 963, "symmetry": "Ag", "allowed_in": "Raman", "gruneisen_parameter": 0.46, "slope_cm-1_per_GPa": 4.4, "kinetic_energy_and_motion": "O 59%, Si 41%; stretches Si–O antisymmetrically"}, {"frequency_cm-1": 999, "symmetry": "B2u", "allowed_in": "infrared", "gruneisen_parameter": 0.46, "slope_cm-1_per_GPa": 4.5, "kinetic_energy_and_motion": "O 56%, Si 44%; stretches Si–O antisymmetrically"}], "bulk_modulus_GPa": 102, "percent_change_of_axes_for_1_percent_of_volume": {"a": 0.48, "b": 0.22, "c": 0.3}}, "ground_state": {"method": "r²SCAN", "program": "our DFT code", "energy_above_hull_meV_per_atom": 0, "magnetic_order_without_4f_moments": "none"}, "notes_on_the_results": {"notes": ["A separate calculation of its harmonic spectrum, by frozen waves, found no imaginary mode at its own wavevectors."]}, "run_times": {"this_property": ["Our DFT code, r²SCAN relaxation in a fixed cell, 6 runs (32 atoms, 90 k-points): from 23 s (2 steps) to 74 s (5 steps) on 16 vCPUs (Intel Xeon), summing to 4.8 min.", "Our DFT code, r²SCAN DFPT Γ-point phonons with their ground state, 3 runs (32 atoms, 24 k-points): 9.8 to 13 min each on 16 vCPUs (Intel Xeon), summing to 34 min.", "Together these used 10 vCPU-hours."]}}